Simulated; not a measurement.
{"formula": "WO(P2O7)", "space_group": "C2/m", "property": "point defect", "of": {"defect": "Ta on W's site"}, "method": {"name": "DD-RSH-CAM supercell at one k-point, with the atoms held where r²SCAN+rVV10 left them after a search in PBEsol, and corrected for its size", "program": "VASP 6.6.1, with our DFT code for the band gap and the permittivities, and pydefect 0.10.1 for the correction", "known_error": "Four deep acceptors' levels were 0.4 to 1.2 eV deeper than measured."}, "notes": ["Charges from +1 to −1 were calculated, in a supercell of 88 atoms whose images lie 9.5 Å apart. There, at one mean-value k-point, away from Γ, VASP relaxed twelve defect structures with PBEsol, and then, with r²SCAN+rVV10, the best at each charge that the defect held. A relaxation stops, often at its first step in the second functional, once it is predicted to gain under 4 meV more in the first or 8 meV in the second, and that gain is counted. One that runs out of steps may have up to 50 meV left. The size correction (after Kumagai and Oba) uses a static permittivity of 4.6 to 14.0 by axis.", "Where Ta has a partly filled d or f shell, its levels are less sure, since its structures and spins come from semilocal functionals, and a hybrid too can misplace such a shell.", "This Ta has no valence electron left to give once the defect's charge is −1, so at +1 the further holes are on the host's atoms. Only the nearest neighbours are listed, so longer bonds may be left out.", "The remaining notes are on the crystal's structure and ground state.", "The gap in r²SCAN+rVV10 is typically 20 to 30% too narrow, by our tests."], "caution": "Some of these results are doubtful; see the notes after them.", "values": {"host_band_gap_eV": 5.4, "stable_charges": [1, 0, -1], "transition_levels": [{"charges": "+1/0", "above_valence_band_eV": 1.59, "below_conduction_band_eV": 3.81}, {"charges": "0/-1", "above_valence_band_eV": 2.74, "below_conduction_band_eV": 2.65}]}, "structure": {"cell": {"a": 15.392, "b": 5.148, "c": 6.901, "beta": 102.55}, "sites": [["W", "4i", 0.0996, 0, 0.2943], ["P", "4i", 0.3365, 0, 0.9531], ["P", "4i", 0.3406, 0, 0.3866], ["O", "4i", 0.0126, 0, 0.7554], ["O", "4i", 0.2424, 0, 0.3611], ["O", "4i", 0.24, 0, 0.8814], ["O", "4i", 0.3733, 0, 0.1872], ["O", "8j", 0.112, 0.2648, 0.1089], ["O", "8j", 0.1142, 0.2621, 0.5012]], "relaxed_in": "r²SCAN+rVV10", "starting_structure": "a calculated one from the Materials Project"}, "ground_state": {"method": "r²SCAN+rVV10", "program": "our DFT code", "energy_above_hull_meV_per_atom": 0, "magnetic_order": "none"}, "notes_on_the_results": {"notes": ["VASP then ran DD-RSH-CAM on three of the defect's structures and on the perfect cell, with the atoms held. Those are the states that were stable in r²SCAN or might become so, with any other spin that lay lowest in PBEsol but that neither of the two could hold, and the hybrid hasn't tested any other charge. The valence-band top is the perfect cell's highest level, moved by r²SCAN's step from its k-point to the true top, and the gap of 5.4 eV is DD-RSH-CAM's by our DFT code. These values leave out spin–orbit coupling, which hardly changes the ground state's gap. DD-RSH-CAM's share of exact exchange falls from 100% at short range to 30% at long range, which is the inverse of the crystal's electronic permittivity, and is half way between at 0.3 Å. Where a band edge is made of d levels whose shell isn't full, DD-RSH-CAM's gap can be far too wide: by 1 to 3 eV in the monoxides from MnO to NiO (Liu et al., 2020, J. Phys.: Condens. Matter 32, 015502). In our tests it is 0.7 eV too wide in TiO₂, whose shell is empty, and in LiCoO₂, whose cobalt has no moment, it is 6.5 eV where HSE06 gives 4.2.", "As the Fermi level rises through the gap, the defect's charge goes from +1 to 0, then −1. (+1/0) lies 1.59 eV above the valence-band top and 3.81 eV below the conduction-band bottom. (0/−1) lies 2.74 eV above the valence-band top and 2.65 eV below the conduction-band bottom.", "Counting from the valence-band top, the study from r²SCAN+rVV10's energies, in HSE06's gap of 3.6 eV, has (+1/0) at 0.46 eV; (0/−1) at 1.27 eV. That puts (+1/0) 3.13 eV and (0/−1) 2.33 eV below HSE06's conduction-band bottom.", "At a charge of −1, it has 5 O at 1.73 to 2.00 Å, where W had 5 O at 1.69 to 1.94 Å. At a charge of 0, with one unpaired electron and 85% of the atoms' spin on one O, it has 6 O at 1.89 to 2.08 Å, where W had 6 O at 1.69 to 2.15 Å. At a charge of +1, it has 6 O at 1.90 to 2.07 Å, where W had 5 O at 1.69 to 1.94 Å, and lies 0.4 Å off the site, and one O atom has moved 1.6 Å off its site, and two O have formed a bond of 1.49 Å.", "At a charge of 0, DD-RSH-CAM leaves a force of 2.2 eV/Å, net of any in the perfect cell, on an atom, so that state might gain up to some tenths of an eV by relaxing.", "In the study in r²SCAN, the last hole at a charge of +1 is bound hardly more deeply, if at all, than one that traps itself in the perfect crystal, which gains 1.05 eV with its self-interaction avoided. So it may belong or pass to the host, and that charge may not be stable."]}, "run_times": {"this_property": ["Our DFT code, r²SCAN DFPT permittivity and Born charges with their ground state (22 atoms, 72 k-points, further k-points of its own for the field's response): 36 s on 16 vCPUs (AMD EPYC).", "Our DFT code, RPA@r²SCAN dielectric matrix at one q-point with its ground state (22 atoms, 4 k-points, 1,113 empty bands, 150 eV screening cutoff): 32 s on 16 vCPUs (AMD EPYC).", "Our DFT code, DD-RSH-CAM single point (22 atoms, 48 k-points): 2.5 min on 16 vCPUs (AMD EPYC).", "Our DFT code, DD-RSH-CAM's screened stand-in single point with band energies (22 atoms, 48 k-points, bands at 2 k-points): 2.9 min on 16 vCPUs (AMD EPYC).", "Our DFT code, r²SCAN single point (22 atoms, 48 k-points): 15 s on 4 vCPUs (AMD EPYC).", "Our DFT code, r²SCAN single point (22 atoms, 144 k-points): 9 s on 16 vCPUs (AMD EPYC).", "Our DFT code, r²SCAN single point with band energies, 2 runs (22 atoms, 48 k-points): 7 s (bands at 38 k-points) and 10 s (bands at 78 k-points) on 16 vCPUs (AMD EPYC).", "Our DFT code, HSE06 single point with band energies (22 atoms, 48 k-points, bands at 2 k-points): 2.2 min on 16 vCPUs (AMD EPYC).", "Our DFT code, r²SCAN single point with band energies (22 atoms, 100 k-points, bands at 4 k-points): 8 s on 16 vCPUs (AMD EPYC).", "Our DFT code, r²SCAN DFPT Γ-point phonons, permittivity and Born charges with their ground state (22 atoms, 72 k-points, further k-points of its own for the field's response): 71 s on 16 vCPUs (AMD EPYC).", "pydefect, finite-size charge corrections, 13 runs: 2 to 3 s each on 4 vCPUs (AMD EPYC), summing to 38 s.", "Its runs, timed or not, include those on the perfect crystal, and the semilocal search for the defect's structures."]}}